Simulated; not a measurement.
{"material": "amorphous Be₀.₈Hf₀.₂O₁.₂ on GaN", "family": "amorphous insulators on GaN and silicon carbide", "design": {"channel": "GaN", "host": "Be", "guest": "Hf", "share": 0.2, "nitrogen": 0}, "what": "one periodic stack of amorphous Be₀.₈Hf₀.₂O₁.₂ and GaN(0001), with two interfaces", "formula": "Be52Ga120Hf13H18N120O87", "method": "Quenched from the melt with the learned potential PET-MAD, and partly relaxed in r²SCAN with the channel's inner planes held. The barriers use this stack's line-up, HSE06 edges for the channel, and dielectric-dependent PBE0 edges for the vibrating glass. The channel is two mirrored halves, whose backs are capped with hydrogen and face each other across a gap.", "check_against_measurements": {"summary": "Barriers for holes were compared with 18 photoemission values from three groups, mostly of simple oxides on GaN. A change of insulator within one group's values was 0.63 eV off, against 1.03 eV for predicting no change, but among the metal oxides alone it was hardly better than predicting no change. Barriers for electrons failed the same check (1.6 eV off, no better than no change), and oxynitrides, the interface's own dipole and the other properties are unchecked.", "properties": {"barrier for holes": {"bar": "missed, with an error in a change of 0.63 eV, where 0.5 was allowed and predicting no change gives 1.03", "least_change_taken_as_resolved": "0.65 eV"}}, "failed": {"barrier for electrons": "an error in a change of 1.63 eV, against a bar of 0.50 and 1.60 for predicting no change"}}, "known_limit": "Against 12 measured cases on GaN and SiC, ten of this method's conduction edges were within about 0.8 eV, as often high as low. MgO's was about 3 eV too low, and that of an oxide of Al and Ti 1.5 eV too high. So a change in the barrier for electrons between insulators was no better than predicting none.", "caveats": ["By our own rule, a cell is partly crystallised if its cations' strongest Bragg peak is over half a perfect crystal's. Glassy ones have 0.15 to 0.4 of it, and some lie between.", "The hybrid's gaps of these glasses can miss those of real films by about 2 eV either way. Silica's is 9.9 eV against a measured 8.9 (Afanas'ev and Stesmans, 2000), and MgO's barriers on GaN are 2.3 eV for holes and 0.1 for electrons, against a measured 1.2 and 2.8 (Supardan and colleagues, 2019)."], "quench_ps": 13.8, "partly_crystallised": false, "strongest_bragg_peak_of_the_cations": 0.123, "barriers_ev": {"electrons": 2.667, "holes": 1.593}, "r2scan_gap_at_one_k_point_ev": 2.309, "largest_force_left_ev_angstrom": 0.081, "structure_from_learned_potential": {"lattice_angstrom": [[9.567, 5.524, 0.0], [-9.567, 5.524, 0.0], [0.0, 0.0, 44.953]], "sites_fractional": [["Ga", 0.9924, 0.4963, 0.6242], ["Ga", 0.16, 0.8344, 0.6256], ["Ga", 0.9968, 0.9987, 0.624], ["Ga", 0.161, 0.338, 0.6248], ["Ga", 0.3364, 0.6677, 0.6277], ["Ga", 0.3344, 0.1684, 0.6241], ["Ga", 0.4979, 0.4981, 0.623], ["Ga", 0.6649, 0.8384, 0.6236], ["Ga", 0.4906, 0.9959, 0.6225], ["Ga", 0.6654, 0.3361, 0.6248], ["Ga", 0.8337, 0.6686, 0.6213], ["Ga", 0.8229, 0.1634, 0.6237], ["N", 0.1652, 0.666, 0.6134], ["N", 0.3249, 0.9987, 0.6093], ["N", 0.1657, 0.1706, 0.6121], ["N", 0.3308, 0.5013, 0.6107], ["N", 0.4942, 0.8305, 0.6089], ["N", 0.4995, 0.3323, 0.6088], ["N", 0.6646, 0.6693, 0.6105], ["N", 0.8333, 0.0029, 0.6094], ["N", 0.6574, 0.1661, 0.6099], ["N", 0.8299, 0.499, 0.6091], ["N", 0.9988, 0.8353, 0.6084], ["N", 0.993, 0.3302, 0.6096], ["Ga", 0.1673, 0.667, 0.5679], ["Ga", 0.3319, 0.9997, 0.5663], ["Ga", 0.1668, 0.1675, 0.5672], ["Ga", 0.3329, 0.5008, 0.5669], ["Ga", 0.4987, 0.8322, 0.5663], ["Ga", 0.5003, 0.3328, 0.5661], ["Ga", 0.6662, 0.6673, 0.5664], ["Ga", 0.8335, 0.0005, 0.5663], ["Ga", 0.6654, 0.1669, 0.5664], ["Ga", 0.8328, 0.4991, 0.566], ["Ga", 0.0008, 0.8341, 0.5658], ["Ga", 0.9991, 0.3326, 0.5664], ["N", 0.0, 0.5, 0.5521], ["N", 0.1667, 0.8333, 0.5521], ["N", 0.0, 0.0, 0.5521], ["N", 0.1667, 0.3333, 0.5521], ["N", 0.3333, 0.6667, 0.5521], ["N", 0.3333, 0.1667, 0.5521], ["N", 0.5, 0.5, 0.5521], ["N", 0.6667, 0.8333, 0.5521], ["N", 0.5, 0.0, 0.5521], ["N", 0.6667, 0.3333, 0.5521], ["N", 0.8333, 0.6667, 0.5521], ["N", 0.8333, 0.1667, 0.5521], ["Ga", 0.0, 0.5, 0.5086], ["Ga", 0.1667, 0.8333, 0.5086], ["Ga", 0.0, 0.0, 0.5086], ["Ga", 0.1667, 0.3333, 0.5086], ["Ga", 0.3333, 0.6667, 0.5086], ["Ga", 0.3333, 0.1667, 0.5086], ["Ga", 0.5, 0.5, 0.5086], ["Ga", 0.6667, 0.8333, 0.5086], ["Ga", 0.5, 0.0, 0.5086], ["Ga", 0.6667, 0.3333, 0.5086], ["Ga", 0.8333, 0.6667, 0.5086], ["Ga", 0.8333, 0.1667, 0.5086], ["N", 0.1667, 0.6667, 0.4944], ["N", 0.3333, 1.0, 0.4944], ["N", 0.1667, 0.1667, 0.4944], ["N", 0.3333, 0.5, 0.4944], ["N", 0.5, 0.8333, 0.4944], ["N", 0.5, 0.3333, 0.4944], ["N", 0.6667, 0.6667, 0.4944], ["N", 0.8333, 1.0, 0.4944], ["N", 0.6667, 0.1667, 0.4944], ["N", 0.8333, 0.5, 0.4944], ["N", 0.0, 0.8333, 0.4944], ["N", 1.0, 0.3333, 0.4944], ["Ga", 0.1667, 0.6667, 0.4508], ["Ga", 0.3333, 1.0, 0.4508], ["Ga", 0.1667, 0.1667, 0.4508], ["Ga", 0.3333, 0.5, 0.4508], ["Ga", 0.5, 0.8333, 0.4508], ["Ga", 0.5, 0.3333, 0.4508], ["Ga", 0.6667, 0.6667, 0.4508], ["Ga", 0.8333, 1.0, 0.4508], ["Ga", 0.6667, 0.1667, 0.4508], ["Ga", 0.8333, 0.5, 0.4508], ["Ga", 0.0, 0.8333, 0.4508], ["Ga", 1.0, 0.3333, 0.4508], ["N", 0.0, 0.5, 0.4366], ["N", 0.1667, 0.8333, 0.4366], ["N", 0.0, 0.0, 0.4366], ["N", 0.1667, 0.3333, 0.4366], ["N", 0.3333, 0.6667, 0.4366], ["N", 0.3333, 0.1667, 0.4366], ["N", 0.5, 0.5, 0.4366], ["N", 0.6667, 0.8333, 0.4366], ["N", 0.5, 0.0, 0.4366], ["N", 0.6667, 0.3333, 0.4366], ["N", 0.8333, 0.6667, 0.4366], ["N", 0.8333, 0.1667, 0.4366], ["Ga", 0.0, 0.5, 0.3931], ["Ga", 0.1667, 0.8333, 0.3931], ["Ga", 0.0, 0.0, 0.3931], ["Ga", 0.1667, 0.3333, 0.3931], ["Ga", 0.3333, 0.6667, 0.3931], ["Ga", 0.3333, 0.1667, 0.3931], ["Ga", 0.5, 0.5, 0.3931], ["Ga", 0.6667, 0.8333, 0.3931], ["Ga", 0.5, 0.0, 0.3931], ["Ga", 0.6667, 0.3333, 0.3931], ["Ga", 0.8333, 0.6667, 0.3931], ["Ga", 0.8333, 0.1667, 0.3931], ["N", 0.1667, 0.6667, 0.3788], ["N", 0.3333, 1.0, 0.3788], ["N", 0.1667, 0.1667, 0.3788], ["N", 0.3333, 0.5, 0.3788], ["N", 0.5, 0.8333, 0.3788], ["N", 0.5, 0.3333, 0.3788], ["N", 0.6667, 0.6667, 0.3788], ["N", 0.8333, 1.0, 0.3788], ["N", 0.6667, 0.1667, 0.3788], ["N", 0.8333, 0.5, 0.3788], ["N", 0.0, 0.8333, 0.3788], ["N", 1.0, 0.3333, 0.3788], ["H", 0.3333, 1.0, 0.3561], ["H", 0.1667, 0.1667, 0.3561], ["H", 0.3333, 0.5, 0.3561], ["H", 0.5, 0.8333, 0.3561], ["H", 0.6667, 0.6667, 0.3561], ["H", 0.6667, 0.1667, 0.3561], ["H", 0.8333, 0.5, 0.3561], ["H", 0.0, 0.8333, 0.3561], ["H", 1.0, 0.3333, 0.3561], ["Ga", 0.9988, 0.4951, 0.006], ["Ga", 0.1655, 0.8267, 0.9988], ["Ga", 0.0019, 0.9978, 0.0038], ["Ga", 0.1583, 0.3305, 0.9985], ["Ga", 0.3343, 0.6642, 0.9986], ["Ga", 0.3381, 0.163, 0.9999], ["Ga", 0.4898, 0.4901, 0.9977], ["Ga", 0.6723, 0.8382, 0.9977], ["Ga", 0.5025, 0.0007, 0.9995], ["Ga", 0.6695, 0.3355, 0.9982], ["Ga", 0.8349, 0.6635, 0.0007], ["Ga", 0.8314, 0.1633, 0.0042], ["N", 0.1703, 0.6658, 0.0143], ["N", 0.3319, 0.9938, 0.0135], ["N", 0.1716, 0.1688, 0.0132], ["N", 0.3277, 0.496, 0.0134], ["N", 0.5027, 0.8322, 0.0127], ["N", 0.5022, 0.3334, 0.0137], ["N", 0.6621, 0.6634, 0.0106], ["N", 0.8329, 0.996, 0.0162], ["N", 0.665, 0.1686, 0.0147], ["N", 0.8304, 0.4982, 0.016], ["N", 0.0025, 0.8299, 0.0152], ["N", 0.9986, 0.3269, 0.0174], ["Ga", 0.1686, 0.668, 0.0579], ["Ga", 0.333, 0.9991, 0.0573], ["Ga", 0.1684, 0.1684, 0.0574], ["Ga", 0.3323, 0.4994, 0.057], ["Ga", 0.5007, 0.8332, 0.0569], ["Ga", 0.501, 0.3339, 0.0571], ["Ga", 0.6655, 0.6662, 0.0564], ["Ga", 0.8325, 0.9987, 0.0588], ["Ga", 0.6659, 0.1677, 0.0579], ["Ga", 0.8316, 0.4992, 0.0586], ["Ga", 0.0008, 0.8322, 0.0582], ["Ga", 0.0007, 0.332, 0.0595], ["N", 0.0, 0.5, 0.072], ["N", 0.1667, 0.8333, 0.072], ["N", 0.0, 0.0, 0.072], ["N", 0.1667, 0.3333, 0.072], ["N", 0.3333, 0.6667, 0.072], ["N", 0.3333, 0.1667, 0.072], ["N", 0.5, 0.5, 0.072], ["N", 0.6667, 0.8333, 0.072], ["N", 0.5, 0.0, 0.072], ["N", 0.6667, 0.3333, 0.072], ["N", 0.8333, 0.6667, 0.072], ["N", 0.8333, 0.1667, 0.072], ["Ga", 0.0, 0.5, 0.1155], ["Ga", 0.1667, 0.8333, 0.1155], ["Ga", 0.0, 0.0, 0.1155], ["Ga", 0.1667, 0.3333, 0.1155], ["Ga", 0.3333, 0.6667, 0.1155], ["Ga", 0.3333, 0.1667, 0.1155], ["Ga", 0.5, 0.5, 0.1155], ["Ga", 0.6667, 0.8333, 0.1155], ["Ga", 0.5, 0.0, 0.1155], ["Ga", 0.6667, 0.3333, 0.1155], ["Ga", 0.8333, 0.6667, 0.1155], ["Ga", 0.8333, 0.1667, 0.1155], ["N", 0.1667, 0.6667, 0.1298], ["N", 0.3333, 1.0, 0.1298], ["N", 0.1667, 0.1667, 0.1298], ["N", 0.3333, 0.5, 0.1298], ["N", 0.5, 0.8333, 0.1298], ["N", 0.5, 0.3333, 0.1298], ["N", 0.6667, 0.6667, 0.1298], ["N", 0.8333, 1.0, 0.1298], ["N", 0.6667, 0.1667, 0.1298], ["N", 0.8333, 0.5, 0.1298], ["N", 0.0, 0.8333, 0.1298], ["N", 1.0, 0.3333, 0.1298], ["Ga", 0.1667, 0.6667, 0.1733], ["Ga", 0.3333, 1.0, 0.1733], ["Ga", 0.1667, 0.1667, 0.1733], ["Ga", 0.3333, 0.5, 0.1733], ["Ga", 0.5, 0.8333, 0.1733], ["Ga", 0.5, 0.3333, 0.1733], ["Ga", 0.6667, 0.6667, 0.1733], ["Ga", 0.8333, 1.0, 0.1733], ["Ga", 0.6667, 0.1667, 0.1733], ["Ga", 0.8333, 0.5, 0.1733], ["Ga", 0.0, 0.8333, 0.1733], ["Ga", 1.0, 0.3333, 0.1733], ["N", 0.0, 0.5, 0.1876], ["N", 0.1667, 0.8333, 0.1876], ["N", 0.0, 0.0, 0.1876], ["N", 0.1667, 0.3333, 0.1876], ["N", 0.3333, 0.6667, 0.1876], ["N", 0.3333, 0.1667, 0.1876], ["N", 0.5, 0.5, 0.1876], ["N", 0.6667, 0.8333, 0.1876], ["N", 0.5, 0.0, 0.1876], ["N", 0.6667, 0.3333, 0.1876], ["N", 0.8333, 0.6667, 0.1876], ["N", 0.8333, 0.1667, 0.1876], ["Ga", 0.0, 0.5, 0.2311], ["Ga", 0.1667, 0.8333, 0.2311], ["Ga", 0.0, 0.0, 0.2311], ["Ga", 0.1667, 0.3333, 0.2311], ["Ga", 0.3333, 0.6667, 0.2311], ["Ga", 0.3333, 0.1667, 0.2311], ["Ga", 0.5, 0.5, 0.2311], ["Ga", 0.6667, 0.8333, 0.2311], ["Ga", 0.5, 0.0, 0.2311], ["Ga", 0.6667, 0.3333, 0.2311], ["Ga", 0.8333, 0.6667, 0.2311], ["Ga", 0.8333, 0.1667, 0.2311], ["N", 0.1667, 0.6667, 0.2453], ["N", 0.3333, 1.0, 0.2453], ["N", 0.1667, 0.1667, 0.2453], ["N", 0.3333, 0.5, 0.2453], ["N", 0.5, 0.8333, 0.2453], ["N", 0.5, 0.3333, 0.2453], ["N", 0.6667, 0.6667, 0.2453], ["N", 0.8333, 1.0, 0.2453], ["N", 0.6667, 0.1667, 0.2453], ["N", 0.8333, 0.5, 0.2453], ["N", 0.0, 0.8333, 0.2453], ["N", 1.0, 0.3333, 0.2453], ["H", 0.3333, 1.0, 0.268], ["H", 0.1667, 0.1667, 0.268], ["H", 0.3333, 0.5, 0.268], ["H", 0.5, 0.8333, 0.268], ["H", 0.6667, 0.6667, 0.268], ["H", 0.6667, 0.1667, 0.268], ["H", 0.8333, 0.5, 0.268], ["H", 0.0, 0.8333, 0.268], ["H", 1.0, 0.3333, 0.268], ["O", 0.8047, 0.0789, 0.8133], ["Be", 0.2664, 0.8352, 0.8469], ["Be", 0.5409, 0.2676, 0.7308], ["O", 0.6919, 0.3695, 0.9574], ["Be", 0.0181, 0.305, 0.7689], ["Be", 0.2818, 0.3721, 0.8961], ["Be", 0.3929, 0.3925, 0.7339], ["O", 0.1751, 0.1016, 0.8376], ["O", 0.2004, 0.7797, 0.8792], ["O", 0.2856, 0.8422, 0.7205], ["Be", 0.7343, 0.0129, 0.6825], ["O", 0.7692, 0.301, 0.7993], ["O", 0.97, 0.6835, 0.9083], ["O", 0.3729, 0.174, 0.6653], ["Be", 0.9924, 0.4798, 0.8408], ["Be", 0.6962, 0.7878, 0.9311], ["O", 0.6883, 0.8228, 0.7417], ["O", 0.8853, 0.5164, 0.7254], ["O", 0.0972, 0.3207, 0.894], ["O", 0.5554, 0.6717, 0.9234], ["Be", 0.1003, 0.241, 0.9305], ["O", 0.7135, 0.8965, 0.956], ["Be", 0.5895, 0.5673, 0.7721], ["O", 0.5492, 0.8523, 0.7927], ["Be", 0.7796, 0.6954, 0.793], ["Be", 0.2932, 0.3494, 0.7799], ["Hf", 0.7928, 0.638, 0.8809], ["Be", 0.0579, 0.6509, 0.8846], ["O", 0.3802, 0.6836, 0.6693], ["O", 0.1311, 0.1785, 0.7042], ["O", 0.4886, 0.1218, 0.7176], ["O", 0.9549, 0.5907, 0.8566], ["O", 0.5134, 0.3683, 0.7116], ["O", 0.3623, 0.7974, 0.8287], ["Be", 0.5101, 0.7958, 0.8254], ["O", 0.407, 0.6063, 0.836], ["Hf", 0.7455, 0.9808, 0.7729], ["O", 0.142, 0.8615, 0.6666], ["O", 0.8862, 0.3299, 0.9203], ["O", 0.6171, 0.6034, 0.8049], ["O", 0.2981, 0.309, 0.8678], ["O", 0.3404, 0.9619, 0.9173], ["Be", 0.3553, 0.2912, 0.9457], ["O", 0.6817, 0.1372, 0.8578], ["Be", 0.2138, 0.3227, 0.6902], ["O", 0.0801, 0.7975, 0.7618], ["Hf", 0.497, 0.6721, 0.8794], ["O", 0.3449, 0.4502, 0.705], ["Be", 0.0745, 0.4416, 0.6832], ["O", 0.8905, 0.7883, 0.8491], ["O", 0.1224, 0.5421, 0.8209], ["Be", 0.6663, 0.2145, 0.7742], ["O", 0.1399, 0.8388, 0.8248], ["O", 0.0973, 0.314, 0.959], ["Be", 0.919, 0.1799, 0.7222], ["O", 0.5797, 0.9387, 0.7067], ["O", 0.9762, 0.4547, 0.9671], ["Be", 0.5027, 0.8521, 0.6741], ["Be", 0.8807, 0.0356, 0.9493], ["Be", 0.6324, 0.331, 0.9246], ["O", 0.1575, 0.8099, 0.9567], ["O", 0.4452, 0.8192, 0.8963], ["O", 0.8724, 0.6671, 0.9606], ["O", 0.6508, 0.8793, 0.6621], ["O", 0.1629, 0.3717, 0.7815], ["Be", 0.2436, 0.8981, 0.7484], ["Hf", 0.7743, 0.5451, 0.6935], ["O", 0.9624, 0.1051, 0.9194], ["O", 0.1618, 0.5553, 0.709], ["Be", 0.9472, 0.31, 0.9522], ["O", 0.9796, 0.9653, 0.6642], ["O", 0.9315, 0.0759, 0.8637], ["Be", 0.9702, 0.7133, 0.8318], ["O", 0.4071, 0.6902, 0.7275], ["Be", 0.4375, 0.0889, 0.9398], ["Be", 0.3289, 0.5825, 0.6977], ["Be", 0.2905, 0.2649, 0.8356], ["O", 0.4385, 0.9469, 0.6621], ["Be", 0.1461, 0.5062, 0.7873], ["Be", 0.4139, 0.5737, 0.9394], ["Be", 0.2699, 0.7024, 0.7212], ["Hf", 0.8183, 0.9216, 0.8355], ["O", 0.2944, 0.2577, 0.7518], ["O", 0.1221, 0.9667, 0.8991], ["Be", 0.387, 0.6164, 0.7589], ["O", 0.7825, 0.1601, 0.664], ["O", 0.1105, 0.5738, 0.9108], ["Be", 0.7539, 0.7311, 0.7296], ["Hf", 0.2836, 0.7594, 0.9255], ["Be", 0.9794, 0.8291, 0.6769], ["Be", 0.7921, 0.2169, 0.8276], ["Be", 0.1596, 0.472, 0.9032], ["Be", 0.5657, 0.8109, 0.7239], ["O", 0.4973, 0.4546, 0.6619], ["Be", 0.285, 0.6304, 0.8213], ["O", 0.5255, 0.0208, 0.9587], ["O", 0.0048, 0.4498, 0.764], ["O", 0.1877, 0.9967, 0.7275], ["O", 0.8614, 0.0499, 0.7032], ["O", 0.3214, 0.5249, 0.9055], ["Be", 0.2228, 0.9962, 0.8368], ["O", 0.3009, 0.6463, 0.7819], ["O", 0.5349, 0.1888, 0.9129], ["Hf", 0.8857, 0.5087, 0.9358], ["O", 0.3697, 0.3647, 0.811], ["O", 0.6249, 0.8389, 0.8515], ["O", 0.8282, 0.863, 0.7939], ["O", 0.4206, 0.4457, 0.9581], ["O", 0.7271, 0.4592, 0.9055], ["Be", 0.3907, 0.826, 0.7908], ["Hf", 0.8324, 0.4865, 0.7716], ["O", 0.6698, 0.3636, 0.6675], ["O", 0.9168, 0.3266, 0.85], ["Be", 0.9912, 0.0605, 0.6898], ["O", 0.6409, 0.3238, 0.7575], ["Hf", 0.5291, 0.0374, 0.8863], ["Be", 0.0408, 0.8518, 0.7345], ["O", 0.6013, 0.5775, 0.8691], ["Hf", 0.0028, 0.8477, 0.9355], ["O", 0.3457, 0.6634, 0.9566], ["O", 0.9224, 0.1616, 0.756], ["Hf", 0.1167, 0.1288, 0.8809], ["O", 0.9448, 0.3222, 0.7084], ["O", 0.15, 0.3704, 0.6657], ["Hf", 0.3202, 0.9923, 0.6892], ["O", 0.9817, 0.9802, 0.9632], ["Be", 0.4749, 0.5205, 0.8206], ["O", 0.7388, 0.6208, 0.7582], ["Be", 0.0019, 0.4675, 0.7277], ["Be", 0.1998, 0.1426, 0.7306], ["O", 0.8167, 0.7921, 0.9122], ["Be", 0.5631, 0.0433, 0.7276], ["O", 0.689, 0.0529, 0.9113], ["O", 0.9177, 0.7898, 0.7129], ["O", 0.6543, 0.6281, 0.7037], ["O", 0.6407, 0.0818, 0.7576], ["Hf", 0.8643, 0.2, 0.8869], ["Be", 0.8584, 0.3031, 0.6784], ["Be", 0.5038, 0.3214, 0.675], ["O", 0.3408, 0.0054, 0.8585], ["O", 0.3203, 0.9097, 0.7791], ["O", 0.2454, 0.2531, 0.9208], ["O", 0.9579, 0.4523, 0.6644], ["Be", 0.2436, 0.9374, 0.8891], ["O", 0.441, 0.5103, 0.7597], ["O", 0.8741, 0.678, 0.6615], ["Be", 0.1664, 0.8363, 0.7904], ["Be", 0.6714, 0.0375, 0.9461], ["Be", 0.5078, 0.5048, 0.694], ["O", 0.8284, 0.1485, 0.9629], ["O", 0.8783, 0.63, 0.8036], ["O", 0.3733, 0.1716, 0.9592]]}, "structure_after_r2scan": {"lattice_angstrom": [[9.567, 5.524, 0.0], [-9.567, 5.524, 0.0], [0.0, 0.0, 44.953]], "sites_fractional": [["Ga", 0.9942, 0.4967, 0.6243], ["Ga", 0.1616, 0.8347, 0.6256], ["Ga", 0.9981, 0.9984, 0.6239], ["Ga", 0.1626, 0.3383, 0.6247], ["Ga", 0.3384, 0.6684, 0.6276], ["Ga", 0.3363, 0.1691, 0.6241], ["Ga", 0.4988, 0.498, 0.623], ["Ga", 0.6664, 0.8385, 0.6236], ["Ga", 0.4922, 0.9963, 0.6224], ["Ga", 0.6671, 0.3368, 0.6249], ["Ga", 0.8348, 0.6683, 0.6215], ["Ga", 0.8245, 0.1638, 0.6236], ["N", 0.1668, 0.6665, 0.6132], ["N", 0.3264, 0.9991, 0.6094], ["N", 0.1672, 0.1708, 0.6121], ["N", 0.3321, 0.5017, 0.6106], ["N", 0.496, 0.8312, 0.6089], ["N", 0.5012, 0.3328, 0.6087], ["N", 0.6658, 0.6692, 0.6106], ["N", 0.8347, 0.0033, 0.6094], ["N", 0.659, 0.1667, 0.6099], ["N", 0.8316, 0.4993, 0.6091], ["N", 1.0, 0.8351, 0.6084], ["N", 0.9945, 0.3306, 0.6096], ["Ga", 0.1676, 0.6671, 0.568], ["Ga", 0.332, 0.9998, 0.5664], ["Ga", 0.167, 0.1676, 0.5673], ["Ga", 0.3331, 0.5009, 0.567], ["Ga", 0.4988, 0.8323, 0.5663], ["Ga", 0.5005, 0.3328, 0.5661], ["Ga", 0.6664, 0.6673, 0.5666], ["Ga", 0.8337, 0.0006, 0.5664], ["Ga", 0.6654, 0.167, 0.5665], ["Ga", 0.8329, 0.4992, 0.5661], ["Ga", 0.0009, 0.834, 0.5659], ["Ga", 0.9993, 0.3327, 0.5665], ["N", 0.0, 0.5, 0.5521], ["N", 0.1667, 0.8333, 0.5521], ["N", 0.0, 0.0, 0.5521], ["N", 0.1667, 0.3333, 0.5521], ["N", 0.3333, 0.6667, 0.5521], ["N", 0.3333, 0.1667, 0.5521], ["N", 0.5, 0.5, 0.5521], ["N", 0.6667, 0.8333, 0.5521], ["N", 0.5, 0.0, 0.5521], ["N", 0.6667, 0.3333, 0.5521], ["N", 0.8333, 0.6667, 0.5521], ["N", 0.8333, 0.1667, 0.5521], ["Ga", 0.0, 0.5, 0.5086], ["Ga", 0.1667, 0.8333, 0.5086], ["Ga", 0.0, 0.0, 0.5086], ["Ga", 0.1667, 0.3333, 0.5086], ["Ga", 0.3333, 0.6667, 0.5086], ["Ga", 0.3333, 0.1667, 0.5086], ["Ga", 0.5, 0.5, 0.5086], ["Ga", 0.6667, 0.8333, 0.5086], ["Ga", 0.5, 0.0, 0.5086], ["Ga", 0.6667, 0.3333, 0.5086], ["Ga", 0.8333, 0.6667, 0.5086], ["Ga", 0.8333, 0.1667, 0.5086], ["N", 0.1667, 0.6667, 0.4944], ["N", 0.3333, 1.0, 0.4944], ["N", 0.1667, 0.1667, 0.4944], ["N", 0.3333, 0.5, 0.4944], ["N", 0.5, 0.8333, 0.4944], ["N", 0.5, 0.3333, 0.4944], ["N", 0.6667, 0.6667, 0.4944], ["N", 0.8333, 1.0, 0.4944], ["N", 0.6667, 0.1667, 0.4944], ["N", 0.8333, 0.5, 0.4944], ["N", 0.0, 0.8333, 0.4944], ["N", 1.0, 0.3333, 0.4944], ["Ga", 0.1667, 0.6667, 0.4508], ["Ga", 0.3333, 1.0, 0.4508], ["Ga", 0.1667, 0.1667, 0.4508], ["Ga", 0.3333, 0.5, 0.4508], ["Ga", 0.5, 0.8333, 0.4508], ["Ga", 0.5, 0.3333, 0.4508], ["Ga", 0.6667, 0.6667, 0.4508], ["Ga", 0.8333, 1.0, 0.4508], ["Ga", 0.6667, 0.1667, 0.4508], ["Ga", 0.8333, 0.5, 0.4508], ["Ga", 0.0, 0.8333, 0.4508], ["Ga", 1.0, 0.3333, 0.4508], ["N", 0.0, 0.5, 0.4366], ["N", 0.1667, 0.8333, 0.4366], ["N", 0.0, 0.0, 0.4366], ["N", 0.1667, 0.3333, 0.4366], ["N", 0.3333, 0.6667, 0.4366], ["N", 0.3333, 0.1667, 0.4366], ["N", 0.5, 0.5, 0.4366], ["N", 0.6667, 0.8333, 0.4366], ["N", 0.5, 0.0, 0.4366], ["N", 0.6667, 0.3333, 0.4366], ["N", 0.8333, 0.6667, 0.4366], ["N", 0.8333, 0.1667, 0.4366], ["Ga", 0.0, 0.5, 0.3931], ["Ga", 0.1667, 0.8333, 0.3931], ["Ga", 0.0, 0.0, 0.3931], ["Ga", 0.1667, 0.3333, 0.3931], ["Ga", 0.3333, 0.6667, 0.3931], ["Ga", 0.3333, 0.1667, 0.3931], ["Ga", 0.5, 0.5, 0.3931], ["Ga", 0.6667, 0.8333, 0.3931], ["Ga", 0.5, 0.0, 0.3931], ["Ga", 0.6667, 0.3333, 0.3931], ["Ga", 0.8333, 0.6667, 0.3931], ["Ga", 0.8333, 0.1667, 0.3931], ["N", 0.1667, 0.6667, 0.3788], ["N", 0.3333, 1.0, 0.3788], ["N", 0.1667, 0.1667, 0.3788], ["N", 0.3333, 0.5, 0.3788], ["N", 0.5, 0.8333, 0.3788], ["N", 0.5, 0.3333, 0.3788], ["N", 0.6667, 0.6667, 0.3788], ["N", 0.8333, 1.0, 0.3788], ["N", 0.6667, 0.1667, 0.3788], ["N", 0.8333, 0.5, 0.3788], ["N", 0.0, 0.8333, 0.3788], ["N", 1.0, 0.3333, 0.3788], ["H", 0.3333, 1.0, 0.3561], ["H", 0.1667, 0.1667, 0.3561], ["H", 0.3333, 0.5, 0.3561], ["H", 0.5, 0.8333, 0.3561], ["H", 0.6667, 0.6667, 0.3561], ["H", 0.6667, 0.1667, 0.3561], ["H", 0.8333, 0.5, 0.3561], ["H", 0.0, 0.8333, 0.3561], ["H", 1.0, 0.3333, 0.3561], ["Ga", 0.0013, 0.4969, 0.0059], ["Ga", 0.168, 0.8285, 0.9986], ["Ga", 0.0044, 0.9995, 0.0038], ["Ga", 0.1613, 0.3323, 0.9983], ["Ga", 0.3371, 0.6661, 0.9983], ["Ga", 0.341, 0.1647, 0.9997], ["Ga", 0.4922, 0.4919, 0.9975], ["Ga", 0.6751, 0.8403, 0.9975], ["Ga", 0.5052, 0.003, 0.9992], ["Ga", 0.6725, 0.338, 0.998], ["Ga", 0.8381, 0.6654, 0.0002], ["Ga", 0.8338, 0.1653, 0.004], ["N", 0.1729, 0.6675, 0.0142], ["N", 0.3346, 0.9956, 0.0134], ["N", 0.1743, 0.1705, 0.0132], ["N", 0.3303, 0.4981, 0.0134], ["N", 0.5055, 0.8344, 0.0125], ["N", 0.5048, 0.3351, 0.0136], ["N", 0.665, 0.6653, 0.0105], ["N", 0.8355, 0.998, 0.0161], ["N", 0.6677, 0.1706, 0.0146], ["N", 0.8333, 0.5004, 0.0159], ["N", 0.005, 0.8316, 0.0151], ["N", 0.001, 0.3284, 0.0173], ["Ga", 0.169, 0.6683, 0.0578], ["Ga", 0.3333, 0.9992, 0.0572], ["Ga", 0.1688, 0.1688, 0.0573], ["Ga", 0.3325, 0.4996, 0.0569], ["Ga", 0.5009, 0.8335, 0.0567], ["Ga", 0.5013, 0.3342, 0.057], ["Ga", 0.6658, 0.6664, 0.0562], ["Ga", 0.8327, 0.999, 0.0587], ["Ga", 0.6661, 0.1679, 0.0578], ["Ga", 0.8317, 0.4994, 0.0584], ["Ga", 0.001, 0.8323, 0.0581], ["Ga", 0.0008, 0.3321, 0.0593], ["N", 0.0, 0.5, 0.072], ["N", 0.1667, 0.8333, 0.072], ["N", 0.0, 0.0, 0.072], ["N", 0.1667, 0.3333, 0.072], ["N", 0.3333, 0.6667, 0.072], ["N", 0.3333, 0.1667, 0.072], ["N", 0.5, 0.5, 0.072], ["N", 0.6667, 0.8333, 0.072], ["N", 0.5, 0.0, 0.072], ["N", 0.6667, 0.3333, 0.072], ["N", 0.8333, 0.6667, 0.072], ["N", 0.8333, 0.1667, 0.072], ["Ga", 0.0, 0.5, 0.1155], ["Ga", 0.1667, 0.8333, 0.1155], ["Ga", 0.0, 0.0, 0.1155], ["Ga", 0.1667, 0.3333, 0.1155], ["Ga", 0.3333, 0.6667, 0.1155], ["Ga", 0.3333, 0.1667, 0.1155], ["Ga", 0.5, 0.5, 0.1155], ["Ga", 0.6667, 0.8333, 0.1155], ["Ga", 0.5, 0.0, 0.1155], ["Ga", 0.6667, 0.3333, 0.1155], ["Ga", 0.8333, 0.6667, 0.1155], ["Ga", 0.8333, 0.1667, 0.1155], ["N", 0.1667, 0.6667, 0.1298], ["N", 0.3333, 1.0, 0.1298], ["N", 0.1667, 0.1667, 0.1298], ["N", 0.3333, 0.5, 0.1298], ["N", 0.5, 0.8333, 0.1298], ["N", 0.5, 0.3333, 0.1298], ["N", 0.6667, 0.6667, 0.1298], ["N", 0.8333, 1.0, 0.1298], ["N", 0.6667, 0.1667, 0.1298], ["N", 0.8333, 0.5, 0.1298], ["N", 0.0, 0.8333, 0.1298], ["N", 1.0, 0.3333, 0.1298], ["Ga", 0.1667, 0.6667, 0.1733], ["Ga", 0.3333, 1.0, 0.1733], ["Ga", 0.1667, 0.1667, 0.1733], ["Ga", 0.3333, 0.5, 0.1733], ["Ga", 0.5, 0.8333, 0.1733], ["Ga", 0.5, 0.3333, 0.1733], ["Ga", 0.6667, 0.6667, 0.1733], ["Ga", 0.8333, 1.0, 0.1733], ["Ga", 0.6667, 0.1667, 0.1733], ["Ga", 0.8333, 0.5, 0.1733], ["Ga", 0.0, 0.8333, 0.1733], ["Ga", 1.0, 0.3333, 0.1733], ["N", 0.0, 0.5, 0.1876], ["N", 0.1667, 0.8333, 0.1876], ["N", 0.0, 0.0, 0.1876], ["N", 0.1667, 0.3333, 0.1876], ["N", 0.3333, 0.6667, 0.1876], ["N", 0.3333, 0.1667, 0.1876], ["N", 0.5, 0.5, 0.1876], ["N", 0.6667, 0.8333, 0.1876], ["N", 0.5, 0.0, 0.1876], ["N", 0.6667, 0.3333, 0.1876], ["N", 0.8333, 0.6667, 0.1876], ["N", 0.8333, 0.1667, 0.1876], ["Ga", 0.0, 0.5, 0.2311], ["Ga", 0.1667, 0.8333, 0.2311], ["Ga", 0.0, 0.0, 0.2311], ["Ga", 0.1667, 0.3333, 0.2311], ["Ga", 0.3333, 0.6667, 0.2311], ["Ga", 0.3333, 0.1667, 0.2311], ["Ga", 0.5, 0.5, 0.2311], ["Ga", 0.6667, 0.8333, 0.2311], ["Ga", 0.5, 0.0, 0.2311], ["Ga", 0.6667, 0.3333, 0.2311], ["Ga", 0.8333, 0.6667, 0.2311], ["Ga", 0.8333, 0.1667, 0.2311], ["N", 0.1667, 0.6667, 0.2453], ["N", 0.3333, 1.0, 0.2453], ["N", 0.1667, 0.1667, 0.2453], ["N", 0.3333, 0.5, 0.2453], ["N", 0.5, 0.8333, 0.2453], ["N", 0.5, 0.3333, 0.2453], ["N", 0.6667, 0.6667, 0.2453], ["N", 0.8333, 1.0, 0.2453], ["N", 0.6667, 0.1667, 0.2453], ["N", 0.8333, 0.5, 0.2453], ["N", 0.0, 0.8333, 0.2453], ["N", 1.0, 0.3333, 0.2453], ["H", 0.3333, 1.0, 0.268], ["H", 0.1667, 0.1667, 0.268], ["H", 0.3333, 0.5, 0.268], ["H", 0.5, 0.8333, 0.268], ["H", 0.6667, 0.6667, 0.268], ["H", 0.6667, 0.1667, 0.268], ["H", 0.8333, 0.5, 0.268], ["H", 0.0, 0.8333, 0.268], ["H", 1.0, 0.3333, 0.268], ["O", 0.8102, 0.0802, 0.8134], ["Be", 0.2713, 0.8369, 0.8468], ["Be", 0.5433, 0.2684, 0.731], ["O", 0.6974, 0.3731, 0.9573], ["Be", 0.0215, 0.3047, 0.7691], ["Be", 0.2832, 0.3742, 0.8958], ["Be", 0.3989, 0.3944, 0.734], ["O", 0.18, 0.1039, 0.8374], ["O", 0.206, 0.7826, 0.8793], ["O", 0.2889, 0.8417, 0.7202], ["Be", 0.738, 0.0143, 0.6823], ["O", 0.775, 0.3018, 0.7992], ["O", 0.9767, 0.6878, 0.9081], ["O", 0.3776, 0.1748, 0.6651], ["Be", 0.9983, 0.4811, 0.8409], ["Be", 0.7014, 0.7896, 0.9312], ["O", 0.6933, 0.8258, 0.7415], ["O", 0.8889, 0.5152, 0.7254], ["O", 0.102, 0.3231, 0.8939], ["O", 0.5604, 0.6744, 0.9233], ["Be", 0.1043, 0.2417, 0.9305], ["O", 0.7194, 0.8979, 0.956], ["Be", 0.5953, 0.5676, 0.772], ["O", 0.5534, 0.8529, 0.7928], ["Be", 0.7845, 0.6959, 0.7932], ["Be", 0.2951, 0.3455, 0.78], ["Hf", 0.7993, 0.6408, 0.8809], ["Be", 0.0634, 0.6539, 0.8846], ["O", 0.3842, 0.6847, 0.6691], ["O", 0.1366, 0.179, 0.704], ["O", 0.4917, 0.123, 0.7175], ["O", 0.9618, 0.5928, 0.8565], ["O", 0.5192, 0.3707, 0.7115], ["O", 0.3663, 0.7972, 0.8288], ["Be", 0.5158, 0.797, 0.8255], ["O", 0.4127, 0.6068, 0.8358], ["Hf", 0.7499, 0.982, 0.7733], ["O", 0.1452, 0.8622, 0.6665], ["O", 0.8918, 0.3314, 0.9203], ["O", 0.622, 0.6016, 0.8048], ["O", 0.3038, 0.3136, 0.8676], ["O", 0.3467, 0.9661, 0.9169], ["Be", 0.3596, 0.2946, 0.9456], ["O", 0.6848, 0.1383, 0.8574], ["Be", 0.2187, 0.3239, 0.6902], ["O", 0.0841, 0.7953, 0.7616], ["Hf", 0.5018, 0.6737, 0.8793], ["O", 0.3487, 0.4516, 0.7052], ["Be", 0.079, 0.4423, 0.6832], ["O", 0.8965, 0.7898, 0.8488], ["O", 0.1281, 0.5413, 0.8209], ["Be", 0.671, 0.2162, 0.7741], ["O", 0.1451, 0.8403, 0.8245], ["O", 0.1009, 0.3155, 0.9588], ["Be", 0.9221, 0.1798, 0.7222], ["O", 0.5828, 0.9405, 0.7065], ["O", 0.9801, 0.4563, 0.967], ["Be", 0.5058, 0.8533, 0.6739], ["Be", 0.8854, 0.0377, 0.9494], ["Be", 0.6396, 0.3346, 0.9247], ["O", 0.1634, 0.8134, 0.9565], ["O", 0.4502, 0.8216, 0.8959], ["O", 0.8793, 0.6705, 0.9604], ["O", 0.6535, 0.8805, 0.6619], ["O", 0.1667, 0.3696, 0.7813], ["Be", 0.2473, 0.8968, 0.7483], ["Hf", 0.7769, 0.5469, 0.6942], ["O", 0.9674, 0.1061, 0.9195], ["O", 0.1661, 0.5563, 0.7089], ["Be", 0.9514, 0.3122, 0.9522], ["O", 0.9828, 0.9651, 0.6642], ["O", 0.9367, 0.0776, 0.8639], ["Be", 0.9757, 0.7146, 0.8318], ["O", 0.4123, 0.6923, 0.7273], ["Be", 0.4431, 0.0934, 0.9395], ["Be", 0.3338, 0.5846, 0.6977], ["Be", 0.2955, 0.2666, 0.8356], ["O", 0.4409, 0.947, 0.6619], ["Be", 0.1521, 0.5052, 0.7874], ["Be", 0.4188, 0.5765, 0.9393], ["Be", 0.2739, 0.7025, 0.7216], ["Hf", 0.8242, 0.9238, 0.8356], ["O", 0.301, 0.2584, 0.7516], ["O", 0.1276, 0.9689, 0.8986], ["Be", 0.3945, 0.619, 0.7588], ["O", 0.7858, 0.1616, 0.6639], ["O", 0.1147, 0.5759, 0.9106], ["Be", 0.7561, 0.7322, 0.7295], ["Hf", 0.2889, 0.7634, 0.925], ["Be", 0.9826, 0.8284, 0.6767], ["Be", 0.7962, 0.2183, 0.8276], ["Be", 0.1631, 0.4735, 0.9037], ["Be", 0.5713, 0.814, 0.7237], ["O", 0.4968, 0.4539, 0.6618], ["Be", 0.2904, 0.6304, 0.8215], ["O", 0.5306, 0.025, 0.9585], ["O", 0.0107, 0.4506, 0.7639], ["O", 0.1902, 0.9959, 0.7276], ["O", 0.8656, 0.0513, 0.7028], ["O", 0.3249, 0.5269, 0.9055], ["Be", 0.2274, 0.9983, 0.8364], ["O", 0.306, 0.6455, 0.7817], ["O", 0.5409, 0.1933, 0.9128], ["Hf", 0.8932, 0.5122, 0.9354], ["O", 0.3741, 0.3639, 0.8106], ["O", 0.6305, 0.8404, 0.8514], ["O", 0.8325, 0.863, 0.7941], ["O", 0.4243, 0.4486, 0.9579], ["O", 0.734, 0.4619, 0.9053], ["Be", 0.3948, 0.8257, 0.791], ["Hf", 0.8372, 0.4868, 0.7717], ["O", 0.6729, 0.3671, 0.6672], ["O", 0.9206, 0.3277, 0.85], ["Be", 0.9955, 0.0603, 0.6899], ["O", 0.6444, 0.3247, 0.7574], ["Hf", 0.5346, 0.0407, 0.8861], ["Be", 0.044, 0.8503, 0.7346], ["O", 0.6086, 0.5818, 0.8694], ["Hf", 0.0083, 0.8522, 0.9351], ["O", 0.3503, 0.6667, 0.9564], ["O", 0.9271, 0.1617, 0.7558], ["Hf", 0.1231, 0.1318, 0.8808], ["O", 0.9496, 0.3225, 0.7084], ["O", 0.1541, 0.3708, 0.6656], ["Hf", 0.324, 0.993, 0.6892], ["O", 0.9875, 0.9836, 0.9632], ["Be", 0.4788, 0.5196, 0.8203], ["O", 0.744, 0.6224, 0.7578], ["Be", 0.0057, 0.4678, 0.7278], ["Be", 0.2041, 0.1429, 0.7306], ["O", 0.822, 0.795, 0.9122], ["Be", 0.5676, 0.0455, 0.7275], ["O", 0.6936, 0.0547, 0.9112], ["O", 0.9215, 0.7892, 0.7128], ["O", 0.6565, 0.6311, 0.7032], ["O", 0.6465, 0.084, 0.7573], ["Hf", 0.8692, 0.2015, 0.8867], ["Be", 0.8639, 0.3037, 0.6784], ["Be", 0.5077, 0.3231, 0.6749], ["O", 0.3451, 0.0071, 0.8581], ["O", 0.3242, 0.908, 0.7787], ["O", 0.2498, 0.2555, 0.9207], ["O", 0.9623, 0.4524, 0.6644], ["Be", 0.2498, 0.9409, 0.8888], ["O", 0.4484, 0.5134, 0.7592], ["O", 0.8759, 0.6773, 0.6615], ["Be", 0.1706, 0.8352, 0.7902], ["Be", 0.6762, 0.0428, 0.9459], ["Be", 0.5103, 0.5071, 0.6938], ["O", 0.8322, 0.1505, 0.9627], ["O", 0.8844, 0.6316, 0.8035], ["O", 0.3769, 0.1742, 0.959]]}, "definitions": "The barrier for holes is the channel's valence edge less the insulator's, and that for electrons is the insulator's conduction edge less the channel's. By our own rule, the glass's valence edge passes over one filled level for every 20 anions, which in oxides usually puts it 0.2 to 0.7 eV under the highest, and with nitrogen can put it further. Its conduction edge passes over up to as many empty levels that are spread over fewer than ten atoms.", "run_times": ["r²SCAN and HSE06 on the channel's crystal (4 atoms): 11 s on 16 vCPUs (Intel Xeon).", "melt, quench and vibrations of the glass with PET-MAD, 6 runs (132 atoms): 2,787 to 2,950 s each on 4 vCPUs (AMD EPYC).", "r²SCAN relaxation of the glass in the DFT code, 6 runs (132 atoms): 144 to 952 s each on 16 vCPUs (AMD EPYC, Intel Xeon).", "levels of the glass in the DFT code, once with HSE06 and twice with dielectric-dependent PBE0, 6 runs (132 atoms): 293 to 838 s each on 16 vCPUs (AMD EPYC, Intel Xeon).", "melt and quench of the insulator on the channel with PET-MAD, 10 runs (320 atoms): 1,112 to 2,140 s each on 16 vCPUs (AMD EPYC, Intel Xeon).", "r²SCAN relaxation of the stack in the DFT code, 10 runs (410 atoms): 346 to 1,168 s each on 16 vCPUs (AMD EPYC, Intel Xeon)."]}